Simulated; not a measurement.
{"formula": "LaIr2Ga2", "space_group": "P4/nmm", "property": "optical response and colour of a metal", "method": {"name": "r²SCAN", "program": "dft", "known_error": "In our tests on 21 metals, its reflectance near 633 nm missed the measured one by 4 percentage points in the median, but by 19 to 28 in copper, TiN and AuAl₂, and in an earlier test by 38 in VN."}, "notes": ["The spectrum is that of independent particles, without local fields or spin–orbit coupling. The free electrons' damping isn't calculated, but taken as 0.1 eV. The transitions between bands are smeared by 0.1 eV, and their lifetimes, which would smooth peaks and dips, are left out.", "A reflectance is a flat surface's at normal incidence, and the colour is that of its mirror reflection in daylight. They and ε are means over polarisations. The film is free-standing and has that mean ε, and the sunlight is AM1.5G. The sphere is far smaller than the wavelength, and a value for a range is a mean over photon energy.", "r²SCAN misplaces the f levels of La, so the transitions from or to them are unreliable.", "The lowest plasmon is taken as the first energy at which ε₁ rises through zero with an ε₂ under 2, or under 5 if that zero is sharp. The strongest peak of energy loss can lie far higher. Over 8 eV ε₁ often grazes zero, so the plasmon can be many eV wide, and another zero could have counted. Its energy hasn't been tested against measurement."], "values": {"unscreened_plasma_energy_of_free_electrons_eV": 3.85, "least_unscreened_plasma_energy_over_polarisations_eV": 3.03, "polarisation_of_plasmon_and_onset": "across c", "lowest_plasmon_eV": 13.72, "interband_onset_eV": null, "reflectance_percent": {"450 nm": 55, "550 nm": 54, "633 nm": 55, "650 nm": 56}, "permittivity_at_633_nm": {"ε1": 0.57, "ε2": 23}, "interband_ε2": {"0.5 eV": 44, "0.75 eV": 38, "1 eV": 23, "1.25 eV": 22, "1.5 eV": 29, "2 eV": 22, "3 eV": 15, "5 eV": 7.4}, "colour_CIELAB": {"L*": 79, "a*": 1, "b*": -1, "C*": 1}, "sunlight_absorbed_by_an_opaque_piece_percent": 43, "daylight_through_a_10_nm_film_percent": 21, "width_of_hyperbolic_range_eV": 0.0, "absorption_of_a_small_sphere_in_water_um2_per_um3": {"400 to 700 nm": 14, "700 to 1350 nm": 4.8}, "mean_interband_ε2_from_800_to_2500_nm": 30}, "structure": {"origin_choice": 2, "cell": {"a": 4.311, "c": 10.186}, "sites": [["La", "2c", 0.25, 0.25, 0.2397], ["Ir", "2a", 0.75, 0.25, 0], ["Ir", "2c", 0.25, 0.25, 0.6297], ["Ga", "2b", 0.75, 0.25, 0.5], ["Ga", "2c", 0.25, 0.25, 0.8763]], "relaxed_in": "r²SCAN", "starting_structure": "a calculated one from the Open Quantum Materials Database"}, "ground_state": {"method": "r²SCAN", "program": "dft", "energy_above_hull_meV_per_atom": 0, "magnetic_order": "none"}, "notes_on_the_results": {"notes": ["The free electrons' plasma energy is 3.85 eV (4.2 across c and 3.0 along c). The plasmon is given for light polarised across c, where the crystal conducts best. That polarisation's ε₁ first rises through zero at 0.92 eV, but with an ε₂ of 17 that is too damped to count as a plasmon. The lowest zero that is sharp, or has little loss, is the plasmon at 13.72 eV.", "Up to 8 eV, the mean ε₂ of the transitions between bands has a local peak of 29 at 1.6 eV. For light polarised across c, the ε₂ of the transitions between bands is already over 1 at 0.3 eV, the lowest energy that is looked at, so no onset is given. A clear window, in which it stays under 1 just above the plasmon, is looked for only where the plasmon lies under 5 eV.", "At 633 nm, by axis, ε is −1.1 + 24i across c and 4.0 + 20i along c. Depending on the polarisation, it reflects 57% across c and 51% along c, a contrast of 7 points by the unrounded values.", "The absorption of a small sphere of it in water has no strong, clear peak between 0.5 and 5 eV, but rises to 65 μm² per μm³ by 5 eV. The sphere's plasmon needs ε₁ near −3.5 and a small ε₂.", "From 6.63 eV to 7.91 eV, ε₁ is negative for one polarisation and positive for another, and that is the widest of several such stretches. But to count as hyperbolic it has to be larger in size than ε₂ in both, and no such range is 0.05 eV wide. Within that stretch it comes nearest at 7.16 eV, where ε is 1.1 + 5.7i across c and −1.4 + 5.4i along c."]}, "run_times": {"this_property": ["r²SCAN single point with independent-particle optics (10 atoms, 294 k-points, 147-point k-mesh for the optics, 176 bands, k·p interpolation between the k-points): 94 s on 4 vCPUs (AMD EPYC)."]}}